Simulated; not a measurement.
{"formula": "K3InNp2O9", "space_group": "P-3m1", "property": "magnetic ground state among collinear orders", "method": {"name": "r²SCAN+U (U = 1 eV on Np)", "program": "dft", "known_error": "Our tests don't give its error for the magnetic order of a compound of Np or Pu, and it can choose the wrong order, or give one to a crystal that really has none."}, "notes": ["The moments are spins alone, and a site's is that within a sphere whose radius is about 0.4 of its atom's shortest bond.", "A label such as O2 counts that element's sites, in the structure's order.", "The values with spin–orbit coupling rest on a further run, with no atom moved and the spins started along c. All the others leave it out. A small change in an actinide's spin doesn't show that the coupling matters little.", "The moments on neptunium are the spins alone, without the orbital moment, which opposes the spin and is usually as large or larger. The real moments on neptunium, and their order, may be quite different, or they may vanish.", "With spin–orbit coupling a gap in r²SCAN+U is usually too narrow, so it needn't be nearer the real one than the gap without."], "caution": "Some of these results are doubtful; see the notes after them.", "values": {"magnetic_order": "antiferromagnetic", "kind_of_order_is_decided_in_this_method": true, "net_moment_μB_per_formula_unit": 0.0, "site_moments_μB": {"Np": [1.05, -1.05], "O2": [0.05, -0.05]}, "with_spin_orbit": {"sizes_of_spin_moments_μB": {"Np": 0.98}}, "without_it_on_the_same_k_points": {"sizes_of_spin_moments_μB": {"Np": 1.05}}, "list_of_orders": [{"order": "the ground state's order (spins opposed in all of the Np–Np pairs at 4.25 Å and all at 5.88 Å)", "energy_meV_per_magnetic_atom": -21}, {"order": "spins opposed in all of the Np–Np pairs at 4.25 Å and none at 5.88 Å", "energy_meV_per_magnetic_atom": -19.5}, {"order": "spins opposed in 2/3 of the Np–Np pairs at 4.25 Å and 2/3 at 5.88 Å", "energy_meV_per_magnetic_atom": -15.3}, {"order": "spins opposed in 2/3 of the Np–Np pairs at 4.25 Å and 1/3 at 5.88 Å", "energy_meV_per_magnetic_atom": -14.8}, {"order": "parallel spins", "energy_meV_per_magnetic_atom": 0}]}, "structure": {"cell": {"a": 5.935, "c": 7.291}, "sites": [["K", "1a", 0, 0, 0], ["K", "2d", "1/3", "2/3", 0.3405], ["In", "1b", 0, 0, 0.5], ["Np", "2d", "1/3", "2/3", 0.8278], ["O", "3e", 0.5, 0, 0], ["O", "6i", 0.1716, 0.8284, 0.6728]], "relaxed_in": "r²SCAN+U (U = 1 eV on Np)", "starting_structure": "a calculated one from the Alexandria database"}, "ground_state": {"method": "r²SCAN+U", "program": "dft", "energy_above_hull_meV_per_atom": 22}, "notes_on_the_results": {"notes": ["By their coarse meshes of k-points, the list's energies can be several meV off.", "Spins are opposed in all of the Np–Np pairs at 4.25 Å and in all at 5.88 Å. The spins form alternating (001) layers, 2.5 to 4.8 Å apart. The pairs that O bridges at over 140° are Np–O–Np at 4.25 Å (180°), all opposed.", "This is the lowest state found from nine collinear starts. The list's distances and energies, per Np, are from rougher runs with fewer k-points, on the structure relaxed from parallel spins. With the full k-points, and relaxed only where that promised a gain, this state lies 21 meV per Np below parallel spins. Relaxing this order promised next to no gain, so its structure is the one to which the parallel start relaxed. The list leaves out further states, from −8.8 up.", "The electrons with a U may settle in several states, and this is the lowest that a search found in this cell."]}}